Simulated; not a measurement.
{"formula": "FrLi(NH2)2", "space_group": "P6_222", "property": "relaxed structure and formation energy", "method": {"name": "r²SCAN", "program": "dft", "known_error": "On compounds other than oxides and halides in our tests, it missed measured formation enthalpies by 0.06 eV per atom and volumes by 1.6% on average."}, "notes": ["A learned potential took the relaxation's first steps, and DFT finished it. No distortion of lower symmetry was looked for, except any that an order of spins or orbitals brings, so the crystal may be unstable against one.", "The values with spin–orbit coupling rest on a further run, with no atom moved. All the others leave it out.", "The hull is built from a list of measured and predicted phases of these elements, in the same method. Most of those were relaxed by a learned potential and then loosely by DFT, which in a few left the potential's cell as it was.", "The formation energy leaves out zero-point energy, which matters with so much hydrogen, and in our tests those of compounds rich in N–H bonds lay 0.06 to 0.19 eV per atom below their measured enthalpies.", "Our list of phases has no other structure of this formula, so none was compared.", "Nearly all the compounds of Fr from which the hull is built are copies of like elements' compounds, so a missing competing phase is likelier than usual.", "Francium has no stable isotope, so this crystal is radioactive.", "The gap in r²SCAN is typically 20 to 30% too narrow, by our tests."], "values": {"formation_energy_eV_per_atom": -0.487, "energy_above_hull_meV_per_atom": 0, "band_gap_eV": 2.43, "gap_is_direct": true, "least_direct_gap_eV": 2.43, "density_g_per_cm3": 4.33, "volume_Å3_per_atom": 12.55, "magnetic_order": "none", "formation_energy_with_spin_orbit_eV_per_atom": -0.488, "band_gap_with_spin_orbit_eV": 2.42, "least_direct_gap_with_spin_orbit_eV": 2.42, "dimensions_of_bonding": 3, "is_polar": false, "nearest_neighbours_Å": {"N–H": 1.02, "Li–N": 2.11, "Fr–N": 3.45}, "neighbours": {"Fr": "10 N (4 at 3.45, 4 at 3.58 and 2 at 3.99 Å) and 4 Li at 3.51 Å", "Li": "4 N at 2.11 Å [LiN₄, with angles of 97, 99 and 136°]", "N": "2 H at 1.02 Å (103° apart), 2 Li at 2.11 Å (Li–N–Li 83°) and 5 Fr (2 at 3.45, 2 at 3.58 and 1 at 3.99 Å)", "H": "1 N at 1.02 Å"}, "shortest_distances_of_other_pairs_Å": {"Li–Li": 2.8}, "lowest_mixture_of_other_formulas": [{"formula": "FrLi2(NH2)3", "space_group": "Cmcm", "share_of_atoms": 0.75, "formation_energy_eV_per_atom": -0.514, "structure_is_by_analogy": true}, {"formula": "FrNH2", "space_group": "P2_1/m", "share_of_atoms": 0.25, "formation_energy_eV_per_atom": -0.364, "structure_is_by_analogy": true}], "energy_above_that_mixture_meV_per_atom": -11}, "structure": {"cell": {"a": 6.431, "c": 8.409}, "sites": [["Fr", "3c", 0.5, 0, 0], ["Li", "3b", 0, 0, 0.5], ["N", "6i", 0.1414, 0.2828, 0], ["H", "12k", 0.0933, 0.397, 0.0504]], "relaxed_in": "r²SCAN", "before_relaxation": {"source": "a guess, made by putting other elements into another crystal's structure, with its cell estimated from like compounds, by learned potentials and a fit to DFT's volumes", "space_group": "P6_222", "cell": {"a": 6.405, "c": 8.29}, "sites": [["Fr", "3c", 0.5, 0, 0], ["Li", "3b", 0, 0, 0.5], ["N", "6i", 0.1455, 0.291, 0], ["H", "12k", 0.0959, 0.4061, 0.0508]]}}, "notes_on_the_results": {"notes": ["Through its 4 N, Li shares edges with 2 Li. That count leaves out Fr.", "The formation energy is relative to bcc Fr (a calculated form, as the solid has never been made), bcc Li, N₂ molecules and H₂ molecules.", "The relaxed crystal is itself among the listed phases, one built by analogy with a form of CsLiN₂H₄.", "No moments survive from a start with parallel spins.", "The band gap is direct, at Γ. The valence bands are as high at M, to within 0.01 eV."]}, "run_times": {"relaxation_and_ground_state": ["The learned potential PET-MAD, first guess at the structure, which DFT may not use (24 atoms): 13 s on 4 vCPUs (AMD EPYC).", "r²SCAN single point, 3 runs (24 atoms): from 5 s (3×3×3 k-mesh) to 23 s (48 k-points, spin-polarised) on 4 vCPUs (AMD EPYC), summing to 38 s.", "r²SCAN relaxation (24 atoms, 48 k-points, 6 steps): 25 s on 16 vCPUs (Intel Xeon).", "r²SCAN single point with band energies (24 atoms, 48 k-points, bands at 48 k-points): 8 s on 16 vCPUs (Intel Xeon).", "r²SCAN single point with band energies (24 atoms, 48 k-points, bands at 18 k-points): 10 s on 4 vCPUs (AMD EPYC).", "r²SCAN+SOC single point with band energies (24 atoms, 3×3×3 k-mesh, bands at 9 k-points): 33 s on 16 vCPUs (Intel Xeon).", "Together these used 22 vCPU-minutes."]}}